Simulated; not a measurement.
{"title": "H• breaking the last Si–Ge back bond of (*Ge)SiCl₃, from the Si side, on Ge(111), with one H on each top Ge atom", "sort": "a radical's attack on the last back bond", "process": "chemical etching, by neutral molecules or atoms in a vacuum, with no ions, light or solvent", "equation": "(*Ge)SiCl₃ + H(g) → *Ge• + SiHCl₃(g)", "notation": "A star marks an atom that is bound to the rest of the solid, a dot a dangling bond, and (g) one molecule or atom in the gas.", "surface": "Ge(111), with one H on each top Ge atom. In place of one H, a further Si atom with Cl, Cl and Cl was bound to the surface.", "molecules": ["H, hydrogen atom"], "series": [{"series": "A radical breaks one of a surface atom's bonds (the surface: Ge(111), with one H on each top Ge atom; the site: 1; the bond: to *Ge (a back bond); the atom's end groups: Cl₃; the atom's bonds to the solid: 1; the atom that the radical attacks: the reacting one; the added atom: Si)", "what_changes": "the etchant", "here": "H"}, {"series": "A radical breaks one of a surface atom's bonds (the etchant: H; the surface: Ge(111), with one H on each top Ge atom; the site: 1; the bond: to *Ge (a back bond); the atom's bonds to the solid: 1; the atom that the radical attacks: the reacting one; the added atom: Si)", "what_changes": "the atom's end groups", "here": "Cl₃"}], "method": {"slab": "The slab was cut from the bulk crystal, with 3 bilayers and an H-capped back. The lowest bilayer and its H are held. For this record DFT relaxed all but the 27 held atoms of the slab's 75 (Ge₅₄SiH₁₇Cl₃), in a periodic cell of 12.00 by 12.00 Å at 120° (1.25 nm²) that is 27.5 Å high.", "dft": "Plane-wave PAW DFT, with a cutoff of 510 eV (around which the plane waves fade out), a 2×2 mesh of k-points shifted from Γ by 0.5 and 0.5 of a step, Gaussian smearing of 0.01 eV and a dipole correction. Each gas is one molecule in a box, at the same cutoff. Structures were converged on r²SCAN+rVV10's own forces, to 0.03 eV/Å unless a doubt says otherwise, by our optimiser, in which a learned potential only chooses the next point. Each energy is then a single point with a search for lower electronic states, magnetic ones included. The values in HSE06-D3(BJ), rev-vdW-DF2 and RPBE are such single points on r²SCAN+rVV10's structures, and not those methods' own minima or saddles. RPBE has no dispersion term, so can put a state that dispersion binds, as it does a large adsorbed molecule, far too high.", "search": "Paths were searched with the potential PET-MAD (PET-MAD-S 1.6, learned from r²SCAN without spin), with D3(BJ) added. From 1 choice of reacting atoms it relaxed 95 poses with the bonds half made, tried to climb from 3 of them to saddles, and drove the bonds from 10 other starts, and found 10 paths, repeats included. The lowest paths, if any, were then tried in DFT. A lower path, or another reaction altogether, may exist. Any barrier between the gas and the path's start wasn't searched for in DFT. Beside those counts, a second search from 21 new starts, with another learned potential, offered DFT one further path. Paths that begin after some other reaction were refused. The lowest product was also sought by a second search, from new starts. Those searches gave DFT a path over a saddle, with its top at +0.22 eV from the reactants apart in r²SCAN+rVV10. In a further try DFT led the etchant to the bond along 5 open lines, which PET-MAD had helped to choose. On a line, one of the etchant's atoms was held near points 0.2 Å apart while the rest relaxed roughly, and was then let go. Saddles were sought freely from the humps of any line that ended as asked. Of 5 starts, 3 gave the step's new bonds with no other change, and 2 took the etchant to another atom or bond. The path that is given came from that try.", "clusters": "A value “on a cluster” is the slab's in HSE06-D3(BJ), plus the named method's less HSE06-D3(BJ)'s on H10Cl3Ge4Si, which is cut from each structure around the reacting atoms, with H on its 9 cut bonds. A gas is its own cluster. Those runs are the DFT code's, all-electron and scalar-relativistic, with the functionals in x2c-TZVPPall with added diffuse functions, and with no counterpoise correction. CCSD(T) is on restricted Hartree–Fock orbitals, with a frozen core and frozen natural orbitals, in x2c-TZVPPall, and MP2 adds the step to x2c-QZVPPall with diffuse functions, without extrapolating. Whatever the cluster leaves out, such as most of a molecule's binding by dispersion, stays the hybrid's. As a test of the cut, the change from r²SCAN+rVV10 to HSE06-D3(BJ) in the reaction energy differs by 0.16 eV between cluster and slab, or 15% of that value.", "zero_point_terms": "They are harmonic, from the vibrations of 9 atoms at and around the reacting bonds, with all the others held.", "warnings": "The optimiser's points go through the program's interface for dynamics, which can warn of a trajectory's energy whenever the search jumps to an unrelated structure. A real change of electronic state at a given structure shows against its single point, and is then listed as a doubt."}, "known_errors": ["For five abstractions of H from silanes and germane by H or Br atoms in the gas, whose measured activation energies are 0.03 to 0.22 eV, r²SCAN+rVV10 and HSE06-D3(BJ) gave no barrier, and CCSD(T) on r²SCAN+rVV10's paths was 67% too low, so all missed our mark. The highest step of one atom's removal didn't predict the measured activation energies of eight whole etches of Si and SiO₂, and missed our mark. Three of those, all by halogens or their atoms, had a stage for which no path to a stable product was found, and the other five were off by 0.8 eV on average (about 80%).", "In a random 44 steps with a whole barrier, a harder search from another seed moved that by a mean 0.04 eV (3%), and lowered no highest saddle by over 0.05 eV, but in two it found only a barrier 0.3 or 0.5 eV (5 or 48%) higher. Of eight with a partial or stray path, it lowered one by 1.05 eV (75% of those barriers' mean). Of 11 with no barrier, it gave a saddle in one. ", "Energies are electronic ones, extrapolated to no smearing, with no zero-point, thermal or entropy terms and no spin–orbit coupling. They hold for this slab and coverage, and the slab's size wasn't varied for this case."], "doubts": ["Semilocal DFT spreads an unpaired electron too widely, which usually lowers a radical's barriers, and can remove them."], "reacting_bonds": {"mechanism_searched": "The radical binds to the reacting Si atom, and the bond parts. An attack on the bond's other atom is another step.", "site_and_mechanism": "directly", "bonds_to_form": ["Si72–H76"], "bonds_to_break": ["Si72–Ge46"]}, "outcome": "No barrier was found along this path. DFT followed it to the reacted state. It starts 0.08 eV below the reactants apart, with the gas's nearest atom 2.7 Å from one of the surface's. The etchant was led in along one line, and was let go 1.9 Å from the atom at which it was aimed. From any point to a later one the energy rose by no more than 0.04 eV. The step's largest rise is from the path's end to the products apart. A free etchant may well be drawn to another atom first.", "values": [{"quantity": "barrier from the path's start to its end", "definition": "No saddle was found, in r²SCAN+rVV10. The other methods didn't test that.", "eV": {"r²SCAN+rVV10": 0.0}}, {"quantity": "largest rise", "definition": "Each method's own largest rise from one state to a later one, between the reactants and the products, among the states that it calculated. In r²SCAN+rVV10 it's from the path's end to the products apart.", "eV": {"r²SCAN+rVV10": 0.31, "CCSD(T) on a cluster": 0.42, "HSE06-D3(BJ)": 0.49, "rev-vdW-DF2": 0.28, "RPBE": 0.0, "ωB97M-V on a cluster": 0.43}, "agreement": "The slab's 3 methods with dispersion span 0.21 eV, or 68% of r²SCAN+rVV10's value.", "zero_point_term_to_add_eV": {"r²SCAN+rVV10": -0.01}}, {"quantity": "reaction energy", "definition": "The energy of the products apart less that of the reactants apart. It's negative where the step releases energy. The surface after was relaxed from this path's end, and may not be in its lowest form.", "eV": {"r²SCAN+rVV10": -1.04, "CCSD(T) on a cluster": -0.87, "HSE06-D3(BJ)": -0.71, "rev-vdW-DF2": -1.18, "RPBE": -1.77, "ωB97M-V on a cluster": -0.9}, "agreement": "The slab's 3 methods with dispersion agree on the sign, and span 0.47 eV, or 45% of r²SCAN+rVV10's value. RPBE, without dispersion, has the same sign as r²SCAN+rVV10.", "zero_point_term_to_add_eV": {"r²SCAN+rVV10": 0.21}}, {"quantity": "reaction energy before anything leaves", "definition": "The energy of the path's end less that of the reactants apart.", "eV": {"r²SCAN+rVV10": -1.35, "CCSD(T) on a cluster": -1.29, "HSE06-D3(BJ)": -1.2, "rev-vdW-DF2": -1.46, "RPBE": -1.48, "ωB97M-V on a cluster": -1.33}, "agreement": "The slab's 3 methods with dispersion agree on the sign, and span 0.26 eV, or 19% of r²SCAN+rVV10's value. RPBE, without dispersion, has the same sign as r²SCAN+rVV10.", "zero_point_term_to_add_eV": {"r²SCAN+rVV10": 0.22}}, {"quantity": "desorption energy of what leaves", "definition": "The energy of the products apart less that of the path's end. It includes the surface's relaxation afterwards, and no barrier to it was searched for.", "eV": {"r²SCAN+rVV10": 0.31, "CCSD(T) on a cluster": 0.42, "HSE06-D3(BJ)": 0.49, "rev-vdW-DF2": 0.28, "RPBE": -0.3, "ωB97M-V on a cluster": 0.43}, "agreement": "The slab's 3 methods with dispersion agree on the sign, and span 0.21 eV, or 68% of r²SCAN+rVV10's value. RPBE, without dispersion, has the opposite sign to r²SCAN+rVV10.", "zero_point_term_to_add_eV": {"r²SCAN+rVV10": -0.01}}], "notes": ["A separate search over sites and conformers found no product of this equation alone that lies more than 0.05 eV below this path's."], "states": {"about": "All of these are r²SCAN+rVV10's, unless a key names another method. An atom's number is its place in the cell, and a bonded neighbour is any atom within about 1.3 times the sum of the covalent radii, which at a saddle can be a mere contact. Energies count from the surface before the step, with any arriving gas far away. Stiff vibrations are the harmonic ones above 1300 cm⁻¹, of the atoms around the reacting bonds alone. Bader's charges are left out where their basins were doubtful, and on a slab with covalent bonds between like atoms, where their signs can mislead. Löwdin's are on another scale, and are too positive by the electrons that their orbitals miss, as their mean shows. Atoms' moments are Hirshfeld's. A slab's gap and edges are those of the whole thin slab at its k-points, surface states and underside included, so they aren't the material's own. Those points omit Γ, so they can overstate even the slab's gap, and serve only to compare states. Where a molecule has no bound empty level, its LUMO is a state of its box. The dipole is the whole cell's, and is positive where its positive end is on top.", "in_order": [{"state": "the surface before the step", "is": "a minimum", "lengths_Å": {"Si72–Ge46": 2.37}, "bonded_neighbours_Å": {"Ge46": "Si72 2.37, Ge39 2.45, Ge40 2.45, Ge37 2.45", "Si72": "Cl75 2.05, Cl74 2.05, Cl73 2.05, Ge46 2.37"}, "loewdin_charges_e": {"Ge46": -0.05, "Si72": 0.93, "mean of all atoms": 0.03}, "gap_eV": {"r²SCAN+rVV10": 1.48, "HSE06-D3(BJ)": 1.83}, "band_edges_from_the_vacuum_eV": {"r²SCAN+rVV10": {"highest_filled": -4.97, "lowest_empty": -3.49}, "HSE06-D3(BJ)": {"highest_filled": -5.17, "lowest_empty": -3.34}}, "dipole_e_Å": -0.18}, {"state": "the arriving gas", "is": "an atom of H", "bonded_neighbours_Å": {"H76": "none"}, "loewdin_charges_e": {"H76": 0.0, "mean of all atoms": 0.0}, "moments_muB": {"molecule": 1.0, "H76": 1.0}}, {"state": "the path's start", "is": "no minimum, but the outer end of the line along which the etchant was led", "energy_eV": -0.08, "lengths_Å": {"Si72–H76": 3.86, "Si72–Ge46": 2.37}}, {"state": "the path's end", "is": "a minimum", "energy_eV": -1.35, "lengths_Å": {"Si72–H76": 1.46, "Si72–Ge46": 3.73}, "stiff_vibrations_per_cm": [2310], "bonded_neighbours_Å": {"Ge46": "Ge40 2.43, Ge39 2.44, Ge37 2.44", "Si72": "H76 1.46, Cl73 2.03, Cl74 2.03, Cl75 2.03", "H76": "Si72 1.46"}, "loewdin_charges_e": {"Ge46": 0.01, "Si72": 1.06, "H76": -0.12, "mean of all atoms": 0.03}, "moments_muB": {"cell": -1.0, "Ge46": -0.5}, "gap_eV": {"r²SCAN+rVV10": 0.59, "HSE06-D3(BJ)": 0.93}, "dipole_e_Å": -0.13}, {"state": "the surface after the step", "is": "a minimum", "bonded_neighbours_Å": {"Ge46": "Ge40 2.44, Ge39 2.44, Ge37 2.44"}, "loewdin_charges_e": {"Ge46": 0.02, "mean of all atoms": 0.03}, "moments_muB": {"cell": -1.0, "Ge46": -0.55}, "gap_eV": {"r²SCAN+rVV10": 0.57, "HSE06-D3(BJ)": 0.91}, "band_edges_from_the_vacuum_eV": {"r²SCAN+rVV10": {"highest_filled": -4.7, "lowest_empty": -4.13}, "HSE06-D3(BJ)": {"highest_filled": -4.86, "lowest_empty": -3.95}}, "dipole_e_Å": -0.01}, {"state": "the leaving gas", "is": "a molecule of SiHCl₃", "lengths_Å": {"Si72–H76": 1.47}, "stiff_vibrations_per_cm": [2302], "bonded_neighbours_Å": {"Si72": "H76 1.47, Cl75 2.03, Cl73 2.03, Cl74 2.03", "H76": "Si72 1.47"}, "loewdin_charges_e": {"Si72": 1.09, "H76": -0.08, "mean of all atoms": 0.07}, "homo_lumo_gap_eV": {"r²SCAN+rVV10": 7.45, "HSE06-D3(BJ)": 8.21}}]}, "structures": {"about": "Positions in Å of the reacting groups and the atoms that hold them, with the vacuum along +z. The minima and saddles are r²SCAN+rVV10's. The slab is periodic in its plane, so two bonded atoms may be printed a cell apart.", "the path's start": "Ge37 1.99 8.09 14.07; Ge39 4.01 4.59 14.06; Ge40 6.02 8.09 14.07; Ge46 4.01 6.92 14.80; Si72 4.01 6.92 17.17; Cl73 2.35 5.97 17.93; Cl74 5.66 5.96 17.93; Cl75 4.01 8.82 17.93; H76 3.99 3.19 18.18", "the path's end": "Ge37 2.01 8.08 14.08; Ge39 4.01 4.62 14.08; Ge40 6.01 8.08 14.05; Ge46 4.02 6.93 14.86; Si72 2.40 6.00 18.08; Cl73 0.91 5.16 19.17; Cl74 4.16 5.09 18.51; Cl75 2.52 7.98 18.51; H76 2.11 5.83 16.66"}, "run_times": ["relaxations with the learned potential PET-MAD and D3(BJ) (75 atoms): 41 s on 8 vCPUs (AMD EPYC).", "r²SCAN+rVV10 relaxation, with the learned potential PET-MAD choosing the steps, 8 runs (71 to 76 atoms): 67 to 729 s each on 16 vCPUs (AMD EPYC, Intel Xeon).", "r²SCAN+rVV10 single point, with a search for lower electronic states, 14 runs (71 to 76 atoms): 156 to 557 s each on 16 vCPUs (AMD EPYC, AMD EPYC 9755, Intel Xeon, Intel Xeon 6975P-C).", "search for the step's paths with the learned potential PET-MAD and D3(BJ) (76 atoms): 583 s on 16 vCPUs (AMD EPYC).", "starts for a second search with the learned potential PET-MAD and D3(BJ) (76 atoms): 73 s on 8 vCPUs (Intel Xeon).", "searches for saddles and their ends with a learned potential, and not DFT (76 atoms): 13 s on one shared H100.", "single points on a second search's paths with the learned potential PET-MAD and D3(BJ) (76 atoms): 37 s on 4 vCPUs (AMD EPYC).", "r²SCAN+rVV10 relaxation of a molecule in the DFT code, with the learned potential PET-MAD choosing the steps, 4 runs (1 to 5 atoms): 16 to 40 s each on 8 vCPUs (AMD EPYC, Intel Xeon).", "r²SCAN+rVV10 single point of a molecule in the DFT code, with a search for lower electronic states, 4 runs (1 to 5 atoms): 22 to 46 s each on 8 vCPUs (AMD EPYC, AMD EPYC 9755, Intel Xeon).", "r²SCAN+rVV10 search for saddles and their ends in the DFT code, with the learned potential PET-MAD choosing the steps (76 atoms): 18,772 s on 16 vCPUs (AMD EPYC).", "search for the lowest product with the learned potential PET-MAD and D3(BJ) (76 atoms): 73 s on 16 vCPUs (AMD EPYC).", "first guesses at the step's saddles with the learned potential PET-MAD and D3(BJ) (76 atoms): 125 s on 16 vCPUs (AMD EPYC).", "relaxations with a learned potential, and not DFT (71 atoms): 4 s on one shared H100.", "checks of the proposed structures with the learned potential PET-MAD and D3(BJ) (76 atoms): 28 s on 8 vCPUs (AMD EPYC).", "rev-vdW-DF2 single point, with a search for lower electronic states, 2 runs (71 to 75 atoms): 86 to 206 s each on 16 vCPUs (AMD EPYC, Intel Xeon).", "RPBE single point, with a search for lower electronic states, 2 runs (71 to 75 atoms): 136 to 187 s each on 16 vCPUs (AMD EPYC, Intel Xeon).", "HSE06-D3(BJ) single point, with a search for lower electronic states, 2 runs (71 to 75 atoms): 20 to 22 s each on one H100.", "rev-vdW-DF2 single point of a molecule in the DFT code, with a search for lower electronic states, 2 runs (1 to 5 atoms): 11 to 23 s each on 8 vCPUs (AMD EPYC).", "RPBE single point of a molecule in the DFT code, with a search for lower electronic states, 2 runs (1 to 5 atoms): 8 to 14 s each on 8 vCPUs (AMD EPYC).", "HSE06-D3(BJ) single point of a molecule in the DFT code, with a search for lower electronic states, 2 runs (1 to 5 atoms): 8 to 27 s each on 8 vCPUs (AMD EPYC).", "rev-vdW-DF2 single points on 5 structures in the DFT code, with a search for lower electronic states (76 atoms): 2,577 s on 16 vCPUs (Intel Xeon).", "RPBE single points on 5 structures in the DFT code, with a search for lower electronic states (76 atoms): 719 s on 16 vCPUs (AMD EPYC).", "HSE06-D3(BJ) single points on 5 structures in the DFT code, with a search for lower electronic states (76 atoms): 107 s on one H100.", "r²SCAN+rVV10 force constants by finite differences in the DFT code, 9 runs (71 to 76 atoms): 519 to 2,857 s each on 16 vCPUs (AMD EPYC, Intel Xeon, Intel Xeon 6975P-C).", "r²SCAN+rVV10 force constants by finite differences in the DFT code, 2 runs (1 to 5 atoms): 29 to 113 s each on 8 vCPUs (AMD EPYC).", "search for open lines to the bond with the learned potential PET-MAD and D3(BJ) (76 atoms): 266 s on 16 vCPUs (AMD EPYC).", "r²SCAN+rVV10 search for a direct attack in the DFT code, with the learned potential PET-MAD choosing the steps, 5 runs (76 atoms): 1,242 to 4,377 s each on 16 vCPUs (AMD EPYC, Intel Xeon).", "rev-vdW-DF2 single points on 3 structures in the DFT code, with a search for lower electronic states (76 atoms): 424 s on 16 vCPUs (AMD EPYC).", "RPBE single points on 3 structures in the DFT code, with a search for lower electronic states (76 atoms): 565 s on 16 vCPUs (AMD EPYC 9755).", "HSE06-D3(BJ) single points on 3 structures in the DFT code, with a search for lower electronic states (76 atoms): 65 s on one H100.", "single points of a molecule or a capped cluster in HSE06-D3(BJ), ωB97M-V, r²SCAN+rVV10, in a triple-zeta basis, in the DFT code, 6 runs (1 to 18 atoms): 4 to 44 s each on 8 vCPUs (AMD EPYC, AMD EPYC 9755).", "CCSD(T) of a molecule or a capped cluster in a triple-zeta basis, with MP2 in a quadruple-zeta one, in the DFT code, 3 runs (17 to 18 atoms): 68 to 337 s each on 32 vCPUs (AMD EPYC, AMD EPYC 9755).", "CCSD(T) of a molecule or a capped cluster in a triple-zeta basis, with MP2 in a quadruple-zeta one, in the DFT code, 2 runs (1 to 5 atoms): 3 to 9 s each on 8 vCPUs (AMD EPYC).", "CCSD(T) of a molecule or a capped cluster in a triple-zeta basis, with MP2 in a quadruple-zeta one, in the DFT code (13 atoms): 348 s on 16 vCPUs (Intel Xeon Platinum 8488C)."]}